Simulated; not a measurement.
{"formula": "RuP3", "space_group": "P-1", "property": "point defect", "of": {"defect": "Si on P's site", "site": ["P", "2i", 0.1604, 0.7815, 0.3424]}, "method": {"name": "DD-RSH-CAM supercell at one k-point, with the atoms held where r²SCAN left them after a search in PBEsol, and corrected for its size", "program": "VASP 6.6.1, with our DFT code for the band gap and the permittivities, and pydefect 0.10.1 for the correction", "known_error": "Four deep acceptors' levels were 0.4 to 1.2 eV deeper than measured."}, "notes": ["Charges from +1 to −1 were calculated, in a supercell of 64 atoms whose images lie 9.5 Å apart. There, at one mean-value k-point, away from Γ, VASP relaxed ten defect structures with PBEsol, and then, with r²SCAN, the best at each charge that the defect held. A relaxation stops, often at its first step in the second functional, once it is predicted to gain under 4 meV more in the first or 8 meV in the second, and that gain is counted. One that runs out of steps may have up to 50 meV left. The size correction (after Kumagai and Oba) uses a static permittivity of 20 to 21 by axis. Of three sites it is on the one that is lowest at a charge of −1, by 0.05 and 0.51 eV in PBEsol. Its other charges were started only there, and on another site its levels may differ. Of the six sites that P has, only three were calculated.", "Only the nearest neighbours are listed, so longer bonds may be left out.", "The remaining notes are on the crystal's structure and ground state.", "The gap in r²SCAN is typically 20 to 30% too narrow, by our tests."], "caution": "Some of these results are doubtful; see the notes after them.", "values": {"host_band_gap_eV": 1.79}, "structure": {"cell": {"a": 5.895, "b": 5.953, "c": 8.118, "alpha": 68.66, "beta": 70.26, "gamma": 72.78}, "sites": [["Ru", "2i", 0.2232, 0.3664, 0.0437], ["Ru", "2i", 0.2726, 0.0699, 0.6278], ["P", "2i", 0.1604, 0.7815, 0.3424], ["P", "2i", 0.1774, 0.6619, 0.7658], ["P", "2i", 0.1825, 0.0519, 0.9409], ["P", "2i", 0.3068, 0.4713, 0.5521], ["P", "2i", 0.3297, 0.0814, 0.3195], ["P", "2i", 0.3476, 0.6832, 0.0855]], "relaxed_in": "r²SCAN", "starting_structure": "a calculated one from the Materials Project"}, "ground_state": {"method": "r²SCAN", "program": "our DFT code", "energy_above_hull_meV_per_atom": 0, "magnetic_order": "none"}, "notes_on_the_results": {"notes": ["VASP then ran DD-RSH-CAM on two of the defect's structures and on the perfect cell, with the atoms held. Those are the states that were stable in r²SCAN or might become so, and the hybrid hasn't tested any other charge. The valence-band top is the perfect cell's highest level, moved by r²SCAN's step from its k-point to the true top, and the gap of 1.8 eV is DD-RSH-CAM's by our DFT code. DD-RSH-CAM's share of exact exchange falls from 100% at short range to 6% at long range, which is the inverse of the crystal's electronic permittivity, and is half way between at 0.3 Å. Where a band edge is made of d levels whose shell isn't full, DD-RSH-CAM's gap can be far too wide: by 1 to 3 eV in the monoxides from MnO to NiO (Liu et al., 2020, J. Phys.: Condens. Matter 32, 015502). In our tests it is 0.7 eV too wide in TiO₂, whose shell is empty, and in LiCoO₂, whose cobalt has no moment, it is 6.5 eV where HSE06 gives 4.2.", "A carrier is widely spread in the hybrid. In so small a cell its exchange with itself and the size correction then make its level too deep, so that isn't settled. In our tests such acceptors came out 0.15 to 0.35 eV deeper than measured.", "As the Fermi level rises through the gap, the defect's charge goes from 0 to −1. (0/−1) isn't settled, and came out 0.22 eV above the valence-band top and 1.57 eV below the conduction-band bottom. No positive state was found to be stable in the gap.", "Counting from the valence-band top, the study from r²SCAN's energies, in HSE06's gap of 1.9 eV, has (0/−1) shallow, about 0.037 eV from the valence-band top by a hydrogen-like model.", "At a charge of −1, it has 3 P at 2.23 Å and 1 Ru at 2.41 Å, where P had 3 P at 2.20 Å and 1 Ru at 2.40 Å. At a charge of 0, with one unpaired electron and 60% of the atoms' spin on two Ru, it has 3 P at 2.23 Å and 1 Ru at 2.41 Å, where P had 3 P at 2.20 Å and 1 Ru at 2.40 Å.", "At a charge of 0, DD-RSH-CAM leaves a force of 0.7 eV/Å, net of any in the perfect cell, on an atom, so that state might gain up to some tenths of an eV by relaxing. At a charge of 0 a carrier has a wide orbital, which in so small a cell gains up to 0.12 eV too much by exchange with itself, so it may be bound that much less."]}, "run_times": {"this_property": ["Our DFT code, r²SCAN DFPT permittivity and Born charges with their ground state (16 atoms, 112 k-points, further k-points of its own for the field's response): 85 s on 16 vCPUs (AMD EPYC).", "Our DFT code, RPA@r²SCAN dielectric matrix at one q-point with its ground state (16 atoms, 4 k-points, 1,021 empty bands, 150 eV screening cutoff): 30 s on 16 vCPUs (AMD EPYC).", "Our DFT code, DD-RSH-CAM single point (16 atoms, 75 k-points): 3.6 min on 16 vCPUs (AMD EPYC).", "Our DFT code, DD-RSH-CAM's screened stand-in single point with band energies (16 atoms, 75 k-points, bands at 5 k-points): 5.9 min on 16 vCPUs (AMD EPYC).", "Our DFT code, r²SCAN single point (16 atoms, 48 k-points): 12 s on 4 vCPUs (AMD EPYC).", "Our DFT code, HSE06 single point with band energies (16 atoms, 75 k-points, bands at 5 k-points): 6.0 min on 16 vCPUs (AMD EPYC).", "Our DFT code, r²SCAN single point with band energies (16 atoms, 75 k-points, bands at 4 k-points): 7 s on 16 vCPUs (AMD EPYC).", "Our DFT code, r²SCAN DFPT Γ-point phonons, permittivity and Born charges with their ground state (16 atoms, 112 k-points, further k-points of its own for the field's response): 2.4 min on 16 vCPUs (AMD EPYC).", "pydefect, finite-size charge corrections, 10 runs: 2 to 3 s each on 4 vCPUs (AMD EPYC), summing to 23 s.", "Its runs, timed or not, include those on the perfect crystal, and the semilocal search for the defect's structures."]}}